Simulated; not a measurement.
{"formula": "CoPt2Zn", "space_group": "Pmmm", "property": "magnetic ground state among collinear orders", "method": {"name": "r²SCAN", "program": "dft", "known_error": "On metals of V to Ni other than oxides and halides in our tests, it told rightly whether a magnet has a net moment or is an antiferromagnet in 82 of 96, made strong magnets' net moments 14% too large on average, and gave moments to 13 of 22 that have no magnetic order. Its competing phases and elements may have used any of our builds. Put on one zero, their energies agreed within 0.13 meV per atom in nine of ten, but about one magnetic run in fifty ended in another state."}, "notes": ["The moments are spins alone, and a site's is that within a sphere whose radius is about 0.4 of its atom's shortest bond.", "The values with spin–orbit coupling rest on a further run, with no atom moved and the spins started along c. All the others leave it out.", "Moments that are too large can reverse the polarisation's sign, as they do in iron.", "r²SCAN puts the magnetic metals Cr, Fe and Co too low in energy beside many of their compounds, so one that has been made can seem unstable, most of all where that element is among its competing phases.", "In our tests r²SCAN made most magnetic metals' net moments too large, a few by over half. A weak moment can be several times too large, and even a large one may not be real."], "caution": "Some of these results are doubtful; see the notes after them.", "structure": {"cell": {"a": 2.781, "b": 3.573, "c": 5.583}, "sites": [["Co", "1a", 0, 0, 0], ["Pt", "2t", 0.5, 0.5, 0.2473], ["Zn", "1c", 0, 0, 0.5]], "relaxed_in": "r²SCAN", "starting_structure": "a calculated one from the Alexandria database"}, "values": {"magnetic_order": "ferromagnetic", "kind_of_order_is_decided_in_this_method": true, "net_moment_μB_per_formula_unit": 2.5, "magnetisation_T": 0.53, "site_moments_μB": {"Co": 2.21, "Pt": 0.2}, "spin_polarisation_at_fermi_level_percent": -29, "with_spin_orbit": {"sizes_of_spin_moments_μB": {"Co": 2.19, "Pt": 0.2}, "net_spin_moment_μB_per_formula_unit": 2.47}, "without_it_on_the_same_k_points": {"sizes_of_spin_moments_μB": {"Co": 2.2, "Pt": 0.2}, "net_spin_moment_μB_per_formula_unit": 2.49}, "list_of_orders": [{"order": "parallel spins", "energy_meV_per_magnetic_atom": 0}, {"order": "spins opposed in none of the Co–Co pairs at 2.78 Å, none at 3.57 Å and half at 5.58 Å", "energy_meV_per_magnetic_atom": 24}, {"order": "spins opposed in none of the Co–Co pairs at 2.78 Å, none at 3.57 Å and all at 5.58 Å", "energy_meV_per_magnetic_atom": 48}, {"order": "spins opposed in half of the Co–Co pairs at 2.78 Å, none at 3.57 Å and none at 5.58 Å", "energy_meV_per_magnetic_atom": 59}, {"order": "spins opposed in all of the Co–Co pairs at 2.78 Å, none at 3.57 Å and all at 5.58 Å", "energy_meV_per_magnetic_atom": 65}]}, "ground_state": {"method": "r²SCAN", "program": "dft", "energy_above_hull_meV_per_atom": 21}, "notes_on_the_results": {"notes": ["By their coarse meshes of k-points, the list's energies can be several meV off.", "The polarisation is averaged over about 0.1 eV, and is negative since it favours the minority spin.", "This is the lowest state found from 11 collinear starts. The list's distances and energies, per Co, are from rougher runs with fewer k-points, on the structure relaxed from parallel spins. With the full k-points, and relaxed only where that promised a gain, the best other state of short period (spins opposed in none of the pairs at 2.78 Å, none at 3.57 Å and all at 5.58 Å) lies 53 meV per Co higher. An order that turns over less often, as with two layers up and two down, or unevenly, as with one spin in four, lies closer to parallel spins, at +25 meV per Co with the full k-points, but isn't counted as the best other state. The list leaves out further states, from +67 up."]}}